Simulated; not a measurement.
{"formula": "CoCmO3", "space_group": "R-3c", "property": "electric field gradients and quadrupole couplings", "method": {"name": "r²SCAN+U (U = 2.3 eV on Co)", "program": "dft", "known_error": "In our tests on 74 crystals, none a known magnet or with a U, 83 quadrupole couplings lay typically 10% from the measured ones, but small ones can be far off, and in four salts with nearly degenerate d orbitals Fe's Mössbauer splittings were mostly 1.6 to 3 times too large."}, "notes": ["The gradients are for atoms at rest. Vzz is the tensor's principal value of largest size. A coupling is the size of eQVzz/h, for the isotope's tabulated quadrupole moment Q (Stone, IAEA, INDC(NDS)-0833, 2021).", "Spin–orbit coupling is left out, which can move the gradients at and beside Cm. In our tests it moved some heavy elements' by next to nothing, and Bi's in Bi₂Se₃ by over half.", "The gradients are those of the magnetic state, whose order, uneven filling of the orbitals or slight distortion can give a site a gradient or an asymmetry that the structure's symmetry forbids. Where it makes a site's atoms differ, the largest is given. An NQR line leaves out the hyperfine field of that order, which would split it.", "The remaining notes are on the crystal's structure and ground state.", "Nearly all the compounds of Cm from which the hull is built are copies of like elements' compounds, so a missing competing phase is likelier than usual.", "In our tests on oxides, the gap in r²SCAN with a U missed measured ones by 0.5 eV on average, and was about as often too wide as too narrow.", "With spin–orbit coupling a gap in r²SCAN+U is usually too narrow, so it needn't be nearer the real one than the gap without.", "r²SCAN+U can choose the wrong magnetic order, or give one to a crystal that really has none."], "caution": "The crystal's structure or ground state is in some doubt; see the notes after the results.", "values": {"sites": {"Co": {"Vzz_1e21_V_per_m2": -2.49, "asymmetry": 0.0, "Vzz_axis": "along c", "isotope": "59Co", "quadrupole_coupling_size_MHz": 25.3, "highest_NQR_line_MHz": 5.42}, "Cm": {"Vzz_1e21_V_per_m2": null}, "O": {"Vzz_1e21_V_per_m2": 9.16, "asymmetry": 0.02, "isotope": "17O", "quadrupole_coupling_size_MHz": 5.67, "highest_NQR_line_MHz": 1.7}}}, "structure": {"cell": {"a": 5.409, "c": 12.743}, "sites": [["Co", "6b", 0, 0, 0], ["Cm", "6a", 0, 0, 0.25], ["O", "18e", 0.4296, 0, 0.25]], "relaxed_in": "r²SCAN+U (U = 2.3 eV on Co)", "starting_structure": "a guess, made by putting other elements into another crystal's structure, with its cell estimated from like compounds, by learned potentials and a fit to DFT's volumes"}, "ground_state": {"method": "r²SCAN+U", "program": "dft", "energy_above_hull_meV_per_atom": 40, "magnetic_order": "antiferromagnetic"}, "notes_on_the_results": {"notes": ["In 10²¹ V/m², Vzz comes out as +27.6 (asymmetry 0.00) at Cm. That isn't given as a value, since the f shell may be partly filled, and this calculation can't be relied on for which of its orbitals are filled.", "By Löwdin's projections, Co's d orbitals hold 7.19 electrons, and dxy + dx²−y² − (dxz + dyz)/2 − dz² is −0.12, with z along the axis of Vzz. These counts move charge from anions to cations, so they compare only between sites with like neighbours, and to about 0.03 electron. A positive imbalance makes Vzz more positive, but uneven p orbitals, which aren't counted, often outweigh it.", "The remaining notes are on the crystal's structure and ground state.", "Another structure of this formula, one built by analogy with a form of NdCoO₃, in space group Pnma, lies 14 meV per atom below the crystal."]}, "run_times": {"this_property": ["r²SCAN+U single point with electric field gradients (10 atoms, 7×7×7 k-mesh, spin-polarised): 88 s on 4 vCPUs (Intel Xeon).", "r²SCAN+U single point (10 atoms, 7×7×7 k-mesh, spin-polarised): 1.7 min on 4 vCPUs (Intel Xeon).", "Together these used 13 vCPU-minutes."]}}